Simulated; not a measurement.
{"material": "ZrCr₂ on Si(111)", "family": "metallic compounds on silicon and germanium", "design": {"semiconductor": "Si", "face": "(111)", "contact": "ZrCr2"}, "name": "ZrCr₂ on Si(111)", "semiconductor": "Si", "semiconductor_face": "(111)", "contact": "ZrCr2", "contact_structure": "relaxed from COD 1524738", "contact_space_group": "Fd-3m", "spin": "none, so any magnetic order is left out", "terminating_element": null, "segregated_element": null, "method": "Periodic cells of alternating semiconductor and contact, each with two interfaces and its own orientation of the contact, which takes the strain. The learned potential PET-MAD chose each cell's endings and arrangement. Our DFT code then relaxed all but the semiconductor's middle in r²SCAN (PAW, 480 eV). A barrier joins r²SCAN's Fermi level to the bulk's HSE06 band edges through the electrostatic potential in that middle, with spin–orbit coupling in the valence edge. It and the interface energy are means of the cell's two interfaces. The interface energy is against the bulk semiconductor and the strained contact, whose strain energy is the learned potential's, at the chemical potentials given, which are in the middle of any range that is left free, and against the pure element for any added atoms. That with no reservoir has each cell at the potentials that favour it least, of those that the two crystals allow. A relaxation has settled once its forces are under 0.12 eV/Å and the next step promises under 0.03 eV, or once they are under 0.35 eV/Å and two steps have gained under 0.03 eV.", "check_against_measurements": {"summary": "This method failed its comparison with measurements on such contacts. Against published barriers of 12 compound contacts on Si and Ge, half of them sputtered nitrides and most with one reading, it was 0.30 eV off (root mean square). The difference between two contacts was 0.36 eV off, which is worse than the 0.26 eV of predicting none, and had the right sign in only 7 of 18 pairs that differ by 0.2 eV or more. Three of the nitrides, including the worst miss, had an amorphous layer at the interface, which the calculation lacks, but it fails without them too. SiGe and interface energies are unchecked. So these values are this method's, and aren't known to be a real contact's.", "properties": {}}, "notes": ["every interface is clean and at 0 K; the search lets the outer 3 to 4 Å of each crystal mix, which for a reactive metal can take up most or all of the contact, as that may be only 11 Å thick", "the search is short and can miss the lowest arrangement, and the barriers have no image lowering or band bending", "the k-mesh is shifted to leave out the zone's centre, so states at a band's very edge aren't sampled; a negative barrier means that the Fermi level lies in the band, and its size is rough", "VASP supplied the band edges' small steps from the k-mesh to the true extrema, and the spin–orbit shift"], "caution": "Some of these results are doubtful; see the notes after them.", "electron_barrier_eV": 0.34, "hole_barrier_eV": 0.78, "hse06_band_gap_eV": 1.12, "interface_energy_J_per_m2": -0.5, "interface_energy_with_no_reservoir_J_per_m2": -0.5, "values_are": "means over the cells", "cells_without_a_result": 0, "barrier_standard_error_eV": 0.1, "barrier_standard_error_is": "from the 0.14 eV by which such a contact's cells usually scatter", "chemical_potentials_against_the_elements_eV": {"Si": 0.0, "Zr": 0.0, "Cr": 0.0}, "cells": [{"contact_face": "(111)", "contact_strains_percent": [1.2, 1.2], "area_angstrom2": 89.7, "formula": "Cr43Si112Zr26", "electron_barrier_eV": 0.41, "hole_barrier_eV": 0.71, "interface_energy_J_per_m2": -0.57, "rough_electron_barriers_at_the_semiconductors_upper_and_lower_faces_from_the_field_in_its_middle_eV": [0.46, 0.35], "depth_of_the_deepest_atom_whose_bonding_differs_from_the_bulks_angstrom": 4.0, "k_mesh": [4, 4, 1], "largest_force_eV_per_angstrom": 0.035, "relaxation_settled": true, "thickest_mixed_layer_angstrom": 2.4, "contact_atoms": 69, "contact_atoms_over_3.6_angstrom_from_the_semiconductors": 32, "structure_from_the_learned_potential": {"lattice_angstrom": [[-1.923, 9.993, 0.0], [-7.693, -6.662, 0.0], [-0.096, 2.37, 36.232]], "species": ["Zr", "Zr", "Zr", "Zr", "Cr", "Cr", "Cr", "Cr", "Cr", "Cr", "Cr", "Cr", "Cr", "Cr", "Cr", "Cr", "Zr", "Zr", "Zr", "Zr", "Si", "Si", "Si", "Si", "Si", "Si", "Si", "Zr", "Si", "Si", "Si", "Si", "Si", "Si", "Si", "Si", "Si", "Si", "Si", "Si", "Si", "Si", "Si", "Si", "Si", "Si", "Si", "Si", "Si", "Si", "Si", "Si", "Si", "Si", "Si", "Si", "Si", "Si", "Si", "Si", "Si", "Si", "Si", "Si", "Si", "Si", "Si", "Si", "Si", "Si", "Si", "Si", "Si", "Si", "Si", "Si", "Si", "Si", "Si", "Si", "Si", "Si", "Si", "Si", "Si", "Si", "Si", "Si", "Si", "Si", "Si", "Si", "Si", "Si", "Si", "Si", "Si", "Si", "Si", "Si", "Si", "Si", "Si", "Si", "Si", "Si", "Si", "Si", "Si", "Si", "Si", "Si", "Si", "Si", "Si", "Si", "Si", "Si", "Si", "Si", "Si", "Si", "Si", "Si", "Si", "Si", "Zr", "Si", "Si", "Si", "Si", "Si", "Si", "Zr", "Zr", "Zr", "Zr", "Cr", "Cr", "Si", "Cr", "Cr", "Cr", "Cr", "Cr", "Cr", "Cr", "Cr", "Cr", "Zr", "Zr", "Zr", "Zr", "Cr", "Cr", "Cr", "Cr", "Zr", "Zr", "Zr", "Zr", "Cr", "Cr", "Cr", "Cr", "Cr", "Cr", "Cr", "Cr", "Cr", "Cr", "Cr", "Cr", "Zr", "Zr", "Zr", "Zr", "Cr", "Cr", "Cr", "Cr"], "cartesian_positions_angstrom": [[-8.644, 3.89, -17.132], [-7.672, -1.109, -17.123], [-4.794, 7.209, -17.13], [-3.828, 2.217, -17.109], [-8.133, 1.393, -15.665], [-2.884, 8.898, -15.672], [-2.401, 6.358, -15.665], [-6.248, 3.112, -15.654], [-3.398, -0.32, -15.653], [-1.849, 3.868, -15.651], [-7.137, -3.595, -15.645], [-6.759, 5.597, -15.646], [-5.295, -2.004, -15.644], [-4.315, 4.744, -15.589], [-5.774, 0.539, -15.587], [-1.403, 1.375, -15.586], [-3.831, 2.222, -14.055], [-8.714, 3.819, -13.959], [-7.7, -1.011, -13.957], [-4.698, 7.18, -13.953], [-1.91, 7.776, -13.759], [-2.013, -0.087, -13.72], [-2.748, 4.941, -13.712], [-6.73, 1.8, -13.714], [-0.793, 2.848, -13.701], [-5.895, 4.534, -13.702], [-4.805, -0.728, -13.702], [-5.755, -3.33, -13.185], [-7.57, 2.234, -11.493], [-1.956, 5.448, -11.489], [-1.981, -1.016, -11.49], [-5.73, 5.503, -11.43], [-7.735, -4.439, -11.431], [-5.729, -1.062, -11.43], [-3.837, 2.225, -11.346], [-3.814, 6.701, -10.725], [-7.726, -0.0, -10.725], [-9.582, 3.295, -10.724], [-5.758, -3.33, -10.537], [-3.849, 0.041, -10.512], [-1.937, 3.303, -10.511], [-5.724, 3.323, -10.51], [-7.702, -0.003, -8.319], [-9.598, 3.326, -8.319], [-3.839, 6.679, -8.319], [-5.763, -3.329, -8.198], [-1.907, 3.327, -8.19], [-3.85, -0.002, -8.191], [-5.762, 3.343, -8.19], [-1.918, 7.776, -7.494], [-1.902, 1.095, -7.46], [-3.833, 4.465, -7.461], [-5.788, 1.106, -7.46], [-7.692, -2.198, -7.457], [-7.702, 4.428, -7.457], [-3.821, -2.224, -7.457], [-7.693, -2.221, -5.104], [-1.923, 7.773, -5.104], [-5.77, 1.11, -5.104], [-7.693, 4.442, -5.104], [-1.923, 1.11, -5.104], [-3.846, 4.442, -5.104], [-3.846, -2.221, -5.104], [-5.77, -1.11, -4.318], [-7.693, 2.221, -4.318], [-3.846, 2.221, -4.318], [-5.77, 5.552, -4.318], [-7.693, -4.442, -4.318], [-1.923, 5.552, -4.318], [-1.923, -1.11, -4.318], [-5.77, -1.11, -1.963], [-7.693, 2.221, -1.963], [-3.846, 2.221, -1.963], [-5.77, 5.552, -1.963], [-7.693, -4.442, -1.963], [-1.923, 5.552, -1.963], [-1.923, -1.11, -1.963], [-3.846, 0.0, -1.178], [-5.77, 3.331, -1.178], [-1.923, 3.331, -1.178], [-3.846, 6.662, -1.178], [-5.77, -3.331, -1.178], [-7.693, 0.0, -1.178], [-1.923, 9.993, -1.178], [-3.846, 0.0, 1.178], [-5.77, 3.331, 1.178], [-1.923, 3.331, 1.178], [-3.846, 6.662, 1.178], [-5.77, -3.331, 1.178], [-7.693, 0.0, 1.178], [-1.923, 9.993, 1.178], [-1.923, 1.11, 1.963], [-3.846, 4.442, 1.963], [-7.693, -2.221, 1.963], [-1.923, 7.773, 1.963], [-3.846, -2.221, 1.963], [-5.77, 1.11, 1.963], [-7.693, 4.442, 1.963], [-1.923, 1.11, 4.318], [-3.846, 4.442, 4.318], [-7.693, -2.221, 4.318], [-1.923, 7.773, 4.318], [-3.846, -2.221, 4.318], [-5.77, 1.11, 4.318], [-7.693, 4.442, 4.318], [-7.693, -4.442, 5.104], [-1.923, 5.552, 5.104], [-5.77, -1.11, 5.104], [-7.693, 2.221, 5.104], [-1.923, -1.11, 5.104], [-3.846, 2.221, 5.104], [-5.77, 5.552, 5.104], [-5.808, -1.097, 7.408], [-1.913, -1.076, 7.407], [-7.682, -4.464, 7.427], [-7.727, 2.191, 7.449], [-1.913, 5.539, 7.52], [-3.89, 2.277, 7.524], [-5.732, 5.57, 7.532], [-9.622, 3.327, 8.21], [-3.822, 0.029, 8.269], [-5.779, -3.347, 8.298], [-1.89, 3.276, 8.31], [-3.797, 6.75, 8.338], [-5.882, 3.349, 8.343], [-7.71, 0.002, 8.383], [-5.767, -1.099, 10.037], [-6.765, -3.632, 10.561], [-3.085, -0.492, 10.554], [-2.995, 7.406, 10.55], [-1.935, 2.476, 10.567], [-6.775, 3.87, 10.575], [-3.875, 4.516, 10.601], [-1.093, 5.201, 10.752], [-5.756, 6.646, 10.791], [-4.835, 1.855, 10.794], [-0.079, 0.159, 10.911], [-2.496, 0.988, 12.436], [-1.5, 7.639, 12.449], [-6.791, 0.132, 12.436], [-5.782, -4.869, 12.459], [-7.306, 2.575, 12.478], [-2.023, -1.545, 12.486], [-0.519, 2.676, 12.492], [-6.267, -2.348, 12.498], [-3.42, 5.98, 12.504], [-4.418, -0.755, 12.497], [-5.368, 4.297, 12.52], [-2.938, 3.456, 12.545], [-0.068, 0.136, 13.952], [-1.015, 5.162, 13.948], [-4.899, 1.788, 13.952], [-3.908, -3.204, 13.977], [-6.794, -3.746, 14.496], [-2.959, -0.417, 14.498], [-7.782, 1.264, 14.506], [-3.909, 4.571, 14.529], [-5.85, -0.962, 14.993], [-1.989, 2.36, 14.997], [-6.811, 4.018, 15.015], [-2.955, 7.367, 15.009], [-5.375, -3.465, 16.528], [-1.526, -0.134, 16.53], [-6.333, 1.54, 16.54], [-2.478, 4.862, 16.536], [-7.777, -2.623, 16.538], [-3.916, 0.694, 16.526], [-8.744, 2.381, 16.554], [-4.877, 5.688, 16.542], [-7.291, -5.125, 16.532], [-3.448, -1.809, 16.543], [-8.254, -0.112, 16.532], [-4.404, 3.192, 16.54], [-5.85, -0.96, 18.037], [-2.01, 2.372, 18.068], [-6.802, 4.042, 18.075], [-2.964, 7.356, 18.074], [-0.082, 0.149, 18.566], [-3.924, -3.183, 18.564], [-1.042, 5.145, 18.564], [-4.892, 1.815, 18.563]]}, "structure_relaxed_in_r2scan": {"lattice_angstrom": [[-1.923, 9.993, 0.0], [-7.693, -6.662, 0.0], [-0.085, 2.392, 36.194]], "species": ["Zr", "Zr", "Zr", "Zr", "Cr", "Cr", "Cr", "Cr", "Cr", "Cr", "Cr", "Cr", "Cr", "Cr", "Cr", "Cr", "Zr", "Zr", "Zr", "Zr", "Si", "Si", "Si", "Si", "Si", "Si", "Si", "Zr", "Si", "Si", "Si", "Si", "Si", "Si", "Si", "Si", "Si", "Si", "Si", "Si", "Si", "Si", "Si", "Si", "Si", "Si", "Si", "Si", "Si", "Si", "Si", "Si", "Si", "Si", "Si", "Si", "Si", "Si", "Si", "Si", "Si", "Si", "Si", "Si", "Si", "Si", "Si", "Si", "Si", "Si", "Si", "Si", "Si", "Si", "Si", "Si", "Si", "Si", "Si", "Si", "Si", "Si", "Si", "Si", "Si", "Si", "Si", "Si", "Si", "Si", "Si", "Si", "Si", "Si", "Si", "Si", "Si", "Si", "Si", "Si", "Si", "Si", "Si", "Si", "Si", "Si", "Si", "Si", "Si", "Si", "Si", "Si", "Si", "Si", "Si", "Si", "Si", "Si", "Si", "Si", "Si", "Si", "Si", "Si", "Si", "Si", "Zr", "Si", "Si", "Si", "Si", "Si", "Si", "Zr", "Zr", "Zr", "Zr", "Cr", "Cr", "Si", "Cr", "Cr", "Cr", "Cr", "Cr", "Cr", "Cr", "Cr", "Cr", "Zr", "Zr", "Zr", "Zr", "Cr", "Cr", "Cr", "Cr", "Zr", "Zr", "Zr", "Zr", "Cr", "Cr", "Cr", "Cr", "Cr", "Cr", "Cr", "Cr", "Cr", "Cr", "Cr", "Cr", "Zr", "Zr", "Zr", "Zr", "Cr", "Cr", "Cr", "Cr"], "cartesian_positions_angstrom": [[-8.643, 3.888, -17.123], [-7.683, -1.115, -17.116], [-4.809, 7.216, -17.12], [-3.837, 2.216, -17.102], [-8.133, 1.386, -15.686], [-2.884, 8.91, -15.693], [-2.415, 6.356, -15.692], [-6.245, 3.094, -15.648], [-3.39, -0.304, -15.657], [-1.878, 3.863, -15.658], [-7.139, -3.613, -15.648], [-6.761, 5.609, -15.649], [-5.313, -1.996, -15.648], [-4.339, 4.727, -15.607], [-5.758, 0.53, -15.605], [-1.411, 1.396, -15.601], [-3.836, 2.218, -14.098], [-8.716, 3.828, -13.992], [-7.697, -1.014, -13.99], [-4.708, 7.182, -13.99], [-1.915, 7.774, -13.8], [-2.007, -0.095, -13.733], [-2.753, 4.956, -13.736], [-6.756, 1.781, -13.73], [-0.765, 2.886, -13.697], [-5.942, 4.561, -13.7], [-4.802, -0.758, -13.699], [-5.762, -3.326, -13.205], [-7.589, 2.234, -11.496], [-1.958, 5.456, -11.501], [-1.978, -1.027, -11.495], [-5.756, 5.515, -11.437], [-7.72, -4.43, -11.436], [-5.734, -1.085, -11.437], [-3.839, 2.222, -11.359], [-3.824, 6.693, -10.71], [-7.72, -0.004, -10.712], [-9.589, 3.304, -10.707], [-5.763, -3.331, -10.518], [-3.858, 0.033, -10.523], [-1.934, 3.299, -10.525], [-5.726, 3.329, -10.526], [-7.699, -0.006, -8.309], [-9.604, 3.323, -8.306], [-3.842, 6.673, -8.308], [-5.766, -3.332, -8.185], [-1.914, 3.325, -8.2], [-3.851, -0.003, -8.199], [-5.764, 3.339, -8.201], [-1.919, 7.77, -7.488], [-1.906, 1.096, -7.458], [-3.837, 4.458, -7.46], [-5.784, 1.106, -7.46], [-7.696, -2.205, -7.456], [-7.701, 4.424, -7.456], [-3.823, -2.224, -7.456], [-7.693, -2.221, -5.104], [-1.923, 7.773, -5.104], [-5.77, 1.11, -5.104], [-7.693, 4.442, -5.104], [-1.923, 1.11, -5.104], [-3.846, 4.442, -5.104], [-3.846, -2.221, -5.104], [-5.77, -1.11, -4.318], [-7.693, 2.221, -4.318], [-3.846, 2.221, -4.318], [-5.77, 5.552, -4.318], [-7.693, -4.442, -4.318], [-1.923, 5.552, -4.318], [-1.923, -1.11, -4.318], [-5.77, -1.11, -1.963], [-7.693, 2.221, -1.963], [-3.846, 2.221, -1.963], [-5.77, 5.552, -1.963], [-7.693, -4.442, -1.963], [-1.923, 5.552, -1.963], [-1.923, -1.11, -1.963], [-3.846, 0.0, -1.178], [-5.77, 3.331, -1.178], [-1.923, 3.331, -1.178], [-3.846, 6.662, -1.178], [-5.77, -3.331, -1.178], [-7.693, 0.0, -1.178], [-1.923, 9.993, -1.178], [-3.846, 0.0, 1.178], [-5.77, 3.331, 1.178], [-1.923, 3.331, 1.178], [-3.846, 6.662, 1.178], [-5.77, -3.331, 1.178], [-7.693, 0.0, 1.178], [-1.923, 9.993, 1.178], [-1.923, 1.11, 1.963], [-3.846, 4.442, 1.963], [-7.693, -2.221, 1.963], [-1.923, 7.773, 1.963], [-3.846, -2.221, 1.963], [-5.77, 1.11, 1.963], [-7.693, 4.442, 1.963], [-1.923, 1.11, 4.318], [-3.846, 4.442, 4.318], [-7.693, -2.221, 4.318], [-1.923, 7.773, 4.318], [-3.846, -2.221, 4.318], [-5.77, 1.11, 4.318], [-7.693, 4.442, 4.318], [-7.693, -4.442, 5.104], [-1.923, 5.552, 5.104], [-5.77, -1.11, 5.104], [-7.693, 2.221, 5.104], [-1.923, -1.11, 5.104], [-3.846, 2.221, 5.104], [-5.77, 5.552, 5.104], [-5.81, -1.089, 7.398], [-1.908, -1.059, 7.414], [-7.662, -4.46, 7.426], [-7.714, 2.184, 7.456], [-1.904, 5.559, 7.517], [-3.876, 2.268, 7.51], [-5.736, 5.57, 7.533], [-9.604, 3.333, 8.238], [-3.837, 0.02, 8.278], [-5.776, -3.319, 8.309], [-1.88, 3.277, 8.313], [-3.799, 6.757, 8.343], [-5.859, 3.344, 8.354], [-7.691, 0.001, 8.397], [-5.765, -1.085, 10.077], [-6.783, -3.582, 10.554], [-3.112, -0.518, 10.555], [-3.012, 7.4, 10.564], [-1.931, 2.478, 10.581], [-6.801, 3.863, 10.592], [-3.871, 4.532, 10.656], [-1.072, 5.213, 10.766], [-5.765, 6.642, 10.799], [-4.845, 1.86, 10.823], [-0.062, 0.115, 10.965], [-2.487, 0.956, 12.445], [-1.501, 7.636, 12.469], [-6.788, 0.146, 12.462], [-5.822, -4.852, 12.461], [-7.285, 2.603, 12.509], [-2.009, -1.539, 12.497], [-0.511, 2.652, 12.49], [-6.26, -2.331, 12.493], [-3.412, 5.986, 12.538], [-4.417, -0.729, 12.501], [-5.387, 4.298, 12.537], [-2.934, 3.444, 12.559], [-0.07, 0.138, 13.954], [-1.018, 5.145, 13.942], [-4.883, 1.81, 13.957], [-3.913, -3.187, 13.956], [-6.788, -3.735, 14.47], [-2.958, -0.406, 14.47], [-7.783, 1.257, 14.525], [-3.903, 4.579, 14.525], [-5.845, -0.955, 14.994], [-1.982, 2.363, 14.982], [-6.806, 4.031, 14.995], [-2.954, 7.365, 14.989], [-5.368, -3.444, 16.515], [-1.531, -0.119, 16.504], [-6.312, 1.543, 16.52], [-2.472, 4.87, 16.52], [-7.767, -2.604, 16.513], [-3.922, 0.703, 16.512], [-8.743, 2.397, 16.525], [-4.878, 5.703, 16.531], [-7.28, -5.102, 16.505], [-3.453, -1.794, 16.514], [-8.242, -0.116, 16.514], [-4.404, 3.202, 16.528], [-5.848, -0.946, 18.036], [-2.004, 2.391, 18.045], [-6.801, 4.057, 18.052], [-2.964, 7.376, 18.049], [-0.08, 0.168, 18.518], [-3.914, -3.166, 18.549], [-1.043, 5.161, 18.546], [-4.888, 1.837, 18.554]]}}, {"contact_face": "(111)", "contact_strains_percent": [1.2, 1.2], "area_angstrom2": 89.7, "formula": "Cr48Si117Zr31", "electron_barrier_eV": 0.27, "hole_barrier_eV": 0.85, "interface_energy_J_per_m2": -0.44, "rough_electron_barriers_at_the_semiconductors_upper_and_lower_faces_from_the_field_in_its_middle_eV": [0.19, 0.36], "k_mesh": [4, 4, 1], "largest_force_eV_per_angstrom": 0.099, "relaxation_settled": true, "thickest_mixed_layer_angstrom": 1.2, "contact_atoms": 79, "contact_atoms_over_3.6_angstrom_from_the_semiconductors": 48, "structure_from_the_learned_potential": {"lattice_angstrom": [[-1.923, 9.993, 0.0], [-7.693, -6.662, 0.0], [1.681, -2.075, 38.868]], "species": ["Zr", "Zr", "Zr", "Zr", "Cr", "Cr", "Cr", "Cr", "Cr", "Cr", "Cr", "Cr", "Cr", "Cr", "Cr", "Cr", "Zr", "Zr", "Zr", "Zr", "Si", "Si", "Si", "Si", "Si", "Si", "Si", "Zr", "Si", "Si", "Si", "Si", "Si", "Si", "Si", "Si", "Si", "Si", "Si", "Si", "Si", "Si", "Si", "Si", "Si", "Si", "Si", "Si", "Si", "Si", "Si", "Si", "Si", "Si", "Si", "Si", "Si", "Si", "Si", "Si", "Si", "Si", "Si", "Si", "Si", "Si", "Si", "Si", "Si", "Si", "Si", "Si", "Si", "Si", "Si", "Si", "Si", "Si", "Si", "Si", "Si", "Si", "Si", "Si", "Si", "Si", "Si", "Si", "Si", "Si", "Si", "Si", "Si", "Si", "Si", "Si", "Si", "Si", "Si", "Si", "Si", "Si", "Si", "Si", "Si", "Si", "Si", "Si", "Si", "Si", "Si", "Si", "Si", "Si", "Si", "Si", "Si", "Si", "Si", "Si", "Si", "Si", "Si", "Si", "Si", "Si", "Si", "Si", "Zr", "Zr", "Si", "Si", "Si", "Si", "Si", "Si", "Si", "Si", "Si", "Si", "Zr", "Zr", "Zr", "Zr", "Cr", "Cr", "Cr", "Cr", "Zr", "Zr", "Zr", "Zr", "Cr", "Cr", "Cr", "Cr", "Cr", "Cr", "Cr", "Cr", "Cr", "Cr", "Cr", "Cr", "Zr", "Zr", "Zr", "Zr", "Cr", "Cr", "Cr", "Cr", "Zr", "Zr", "Zr", "Zr", "Cr", "Cr", "Cr", "Cr", "Cr", "Cr", "Cr", "Cr", "Cr", "Cr", "Cr", "Cr", "Zr", "Zr", "Zr", "Zr", "Cr", "Cr", "Cr", "Cr"], "cartesian_positions_angstrom": [[-8.646, 3.88, -17.143], [-7.675, -1.102, -17.144], [-4.782, 7.211, -17.14], [-3.828, 2.22, -17.107], [-2.885, 8.896, -15.677], [-2.396, 6.361, -15.674], [-8.138, 1.393, -15.674], [-6.741, 5.575, -15.676], [-5.285, -1.983, -15.674], [-7.163, -3.601, -15.674], [-6.25, 3.104, -15.646], [-1.852, 3.872, -15.644], [-3.392, -0.317, -15.64], [-1.401, 1.392, -15.586], [-4.332, 4.737, -15.59], [-5.758, 0.526, -15.59], [-3.833, 2.222, -14.058], [-8.71, 3.822, -13.969], [-7.699, -1.019, -13.971], [-4.705, 7.181, -13.963], [-1.91, 7.774, -13.775], [-1.996, -0.085, -13.714], [-2.757, 4.954, -13.713], [-6.739, 1.782, -13.714], [-0.776, 2.856, -13.711], [-5.911, 4.546, -13.713], [-4.81, -0.749, -13.711], [-5.756, -3.332, -13.183], [-1.952, 5.442, -11.495], [-7.567, 2.237, -11.498], [-1.988, -1.021, -11.493], [-7.733, -4.44, -11.441], [-5.732, 5.501, -11.441], [-5.729, -1.067, -11.44], [-3.837, 2.222, -11.35], [-9.584, 3.293, -10.73], [-3.814, 6.695, -10.728], [-7.724, -0.002, -10.728], [-5.758, -3.333, -10.54], [-3.854, 0.04, -10.51], [-1.936, 3.297, -10.51], [-5.721, 3.325, -10.509], [-9.609, 3.324, -8.31], [-3.85, 6.679, -8.307], [-7.69, -0.008, -8.308], [-5.764, -3.34, -8.199], [-3.855, -0.002, -8.186], [-1.9, 3.321, -8.187], [-5.757, 3.353, -8.184], [-1.916, 7.768, -7.5], [-3.821, 4.461, -7.461], [-1.911, 1.096, -7.459], [-5.782, 1.118, -7.459], [-7.707, 4.42, -7.458], [-3.833, -2.223, -7.457], [-7.687, -2.205, -7.456], [-7.693, -2.221, -5.104], [-1.923, 7.773, -5.104], [-5.77, 1.11, -5.104], [-7.693, 4.442, -5.104], [-1.923, 1.11, -5.104], [-3.846, 4.442, -5.104], [-3.846, -2.221, -5.104], [-5.77, -1.11, -4.318], [-7.693, 2.221, -4.318], [-3.846, 2.221, -4.318], [-5.77, 5.552, -4.318], [-7.693, -4.442, -4.318], [-1.923, 5.552, -4.318], [-1.923, -1.11, -4.318], [-5.77, -1.11, -1.963], [-7.693, 2.221, -1.963], [-3.846, 2.221, -1.963], [-5.77, 5.552, -1.963], [-7.693, -4.442, -1.963], [-1.923, 5.552, -1.963], [-1.923, -1.11, -1.963], [-3.846, 0.0, -1.178], [-5.77, 3.331, -1.178], [-1.923, 3.331, -1.178], [-3.846, 6.662, -1.178], [-5.77, -3.331, -1.178], [-7.693, 0.0, -1.178], [-1.923, 9.993, -1.178], [-3.846, 0.0, 1.178], [-5.77, 3.331, 1.178], [-1.923, 3.331, 1.178], [-3.846, 6.662, 1.178], [-5.77, -3.331, 1.178], [-7.693, 0.0, 1.178], [-1.923, 9.993, 1.178], [-1.923, 1.11, 1.963], [-3.846, 4.442, 1.963], [-7.693, -2.221, 1.963], [-1.923, 7.773, 1.963], [-3.846, -2.221, 1.963], [-5.77, 1.11, 1.963], [-7.693, 4.442, 1.963], [-1.923, 1.11, 4.318], [-3.846, 4.442, 4.318], [-7.693, -2.221, 4.318], [-1.923, 7.773, 4.318], [-3.846, -2.221, 4.318], [-5.77, 1.11, 4.318], [-7.693, 4.442, 4.318], [-7.693, -4.442, 5.104], [-1.923, 5.552, 5.104], [-5.77, -1.11, 5.104], [-7.693, 2.221, 5.104], [-1.923, -1.11, 5.104], [-3.846, 2.221, 5.104], [-5.77, 5.552, 5.104], [-5.888, -1.048, 7.418], [-1.818, -1.128, 7.4], [-3.835, 2.31, 7.428], [-5.626, 5.535, 7.452], [-7.621, 2.261, 7.514], [-1.968, 5.492, 7.525], [-7.766, -4.533, 7.528], [-3.838, 0.005, 7.824], [-5.746, -3.335, 7.948], [-7.824, 0.055, 8.322], [-3.782, 6.742, 8.39], [-9.552, 3.239, 8.437], [-1.967, 3.261, 8.475], [-5.684, 3.37, 8.491], [-3.252, 0.007, 9.982], [-6.528, -3.621, 10.083], [-5.743, 5.971, 10.204], [-6.249, -0.908, 10.286], [-9.378, 2.664, 10.911], [-2.474, 2.752, 10.966], [-3.569, 7.507, 11.084], [-5.071, 3.513, 11.096], [-8.758, 0.117, 11.136], [-7.447, 4.302, 11.323], [-4.759, 1.064, 11.344], [-8.309, -2.292, 11.357], [-7.944, -4.87, 11.348], [-4.023, -1.647, 11.463], [-2.139, 0.165, 12.401], [-3.093, 5.129, 12.425], [-7.01, 1.808, 12.478], [-5.97, -3.212, 12.698], [-4.002, 2.427, 13.103], [-8.906, 3.968, 13.18], [-4.915, 7.271, 13.199], [-7.87, -0.911, 13.221], [-2.144, 7.918, 13.544], [-5.968, 4.577, 13.584], [-1.184, 2.944, 13.634], [-5.031, -0.407, 13.67], [-3.109, 1.265, 15.075], [-3.587, 3.763, 15.072], [-4.044, 6.238, 15.075], [-7.436, 0.445, 15.093], [-5.52, 2.096, 15.091], [-7.903, 2.901, 15.1], [-1.692, 5.43, 15.104], [-2.6, -1.221, 15.107], [-0.74, 0.407, 15.104], [-4.526, -2.922, 15.155], [-6.946, -2.079, 15.158], [-6.475, -4.596, 15.158], [-5.985, 4.576, 16.631], [-2.149, 7.92, 16.619], [-5.022, -0.398, 16.65], [-1.199, 2.918, 16.641], [-2.144, 0.146, 17.106], [-5.991, -3.186, 17.11], [-3.11, 5.143, 17.09], [-6.957, 1.811, 17.094], [-4.068, 2.367, 17.644], [-7.922, -0.962, 17.643], [-3.1, -2.627, 17.652], [-6.959, -5.967, 17.649], [-1.668, 1.526, 19.186], [-5.512, -1.799, 19.169], [-2.633, 6.524, 19.167], [-6.478, 3.187, 19.167], [-1.186, -0.966, 19.188], [-5.036, -4.289, 19.167], [-2.148, 4.032, 19.17], [-5.995, 0.708, 19.167], [-3.583, -0.129, 19.188], [-7.431, -3.465, 19.169], [-4.541, 4.865, 19.167], [-8.398, 1.532, 19.167], [-4.063, 2.365, 20.702], [-7.916, -0.966, 20.679], [-3.11, -2.626, 20.704], [-6.958, -5.968, 20.703], [-2.156, 7.911, 21.21], [-5.994, 4.585, 21.161], [-1.177, 2.915, 21.211], [-5.031, -0.399, 21.211]]}, "structure_relaxed_in_r2scan": {"lattice_angstrom": [[-1.923, 9.993, 0.0], [-7.693, -6.662, 0.0], [1.689, -2.085, 38.85]], "species": ["Zr", "Zr", "Zr", "Zr", "Cr", "Cr", "Cr", "Cr", "Cr", "Cr", "Cr", "Cr", "Cr", "Cr", "Cr", "Cr", "Zr", "Zr", "Zr", "Zr", "Si", "Si", "Si", "Si", "Si", "Si", "Si", "Zr", "Si", "Si", "Si", "Si", "Si", "Si", "Si", "Si", "Si", "Si", "Si", "Si", "Si", "Si", "Si", "Si", "Si", "Si", "Si", "Si", "Si", "Si", "Si", "Si", "Si", "Si", "Si", "Si", "Si", "Si", "Si", "Si", "Si", "Si", "Si", "Si", "Si", "Si", "Si", "Si", "Si", "Si", "Si", "Si", "Si", "Si", "Si", "Si", "Si", "Si", "Si", "Si", "Si", "Si", "Si", "Si", "Si", "Si", "Si", "Si", "Si", "Si", "Si", "Si", "Si", "Si", "Si", "Si", "Si", "Si", "Si", "Si", "Si", "Si", "Si", "Si", "Si", "Si", "Si", "Si", "Si", "Si", "Si", "Si", "Si", "Si", "Si", "Si", "Si", "Si", "Si", "Si", "Si", "Si", "Si", "Si", "Si", "Si", "Si", "Si", "Zr", "Zr", "Si", "Si", "Si", "Si", "Si", "Si", "Si", "Si", "Si", "Si", "Zr", "Zr", "Zr", "Zr", "Cr", "Cr", "Cr", "Cr", "Zr", "Zr", "Zr", "Zr", "Cr", "Cr", "Cr", "Cr", "Cr", "Cr", "Cr", "Cr", "Cr", "Cr", "Cr", "Cr", "Zr", "Zr", "Zr", "Zr", "Cr", "Cr", "Cr", "Cr", "Zr", "Zr", "Zr", "Zr", "Cr", "Cr", "Cr", "Cr", "Cr", "Cr", "Cr", "Cr", "Cr", "Cr", "Cr", "Cr", "Zr", "Zr", "Zr", "Zr", "Cr", "Cr", "Cr", "Cr"], "cartesian_positions_angstrom": [[-8.648, 3.887, -17.129], [-7.677, -1.1, -17.124], [-4.791, 7.216, -17.128], [-3.834, 2.222, -17.093], [-2.894, 8.918, -15.676], [-2.408, 6.349, -15.676], [-8.129, 1.395, -15.671], [-6.764, 5.602, -15.674], [-5.303, -2.001, -15.674], [-7.138, -3.599, -15.673], [-6.262, 3.088, -15.654], [-1.875, 3.891, -15.654], [-3.367, -0.312, -15.656], [-1.416, 1.403, -15.597], [-4.331, 4.721, -15.598], [-5.755, 0.543, -15.593], [-3.834, 2.218, -14.087], [-8.73, 3.839, -13.995], [-7.686, -1.014, -13.99], [-4.717, 7.171, -13.992], [-1.919, 7.771, -13.809], [-2.016, -0.083, -13.705], [-2.757, 4.947, -13.704], [-6.74, 1.803, -13.703], [-0.763, 2.892, -13.722], [-5.948, 4.553, -13.725], [-4.793, -0.768, -13.725], [-5.759, -3.327, -13.206], [-1.952, 5.455, -11.488], [-7.581, 2.229, -11.485], [-1.976, -1.034, -11.488], [-7.712, -4.432, -11.442], [-5.753, 5.515, -11.443], [-5.732, -1.09, -11.442], [-3.834, 2.218, -11.35], [-9.587, 3.301, -10.709], [-3.822, 6.687, -10.708], [-7.713, -0.008, -10.706], [-5.759, -3.333, -10.52], [-3.857, 0.028, -10.524], [-1.926, 3.292, -10.528], [-5.719, 3.33, -10.527], [-9.601, 3.323, -8.307], [-3.844, 6.671, -8.306], [-7.698, -0.005, -8.304], [-5.764, -3.334, -8.188], [-3.853, -0.004, -8.199], [-1.905, 3.321, -8.202], [-5.761, 3.344, -8.201], [-1.921, 7.77, -7.488], [-3.83, 4.456, -7.461], [-1.906, 1.092, -7.46], [-5.784, 1.109, -7.46], [-7.7, 4.425, -7.456], [-3.824, -2.224, -7.455], [-7.691, -2.205, -7.456], [-7.693, -2.221, -5.104], [-1.923, 7.773, -5.104], [-5.77, 1.11, -5.104], [-7.693, 4.442, -5.104], [-1.923, 1.11, -5.104], [-3.846, 4.442, -5.104], [-3.846, -2.221, -5.104], [-5.77, -1.11, -4.318], [-7.693, 2.221, -4.318], [-3.846, 2.221, -4.318], [-5.77, 5.552, -4.318], [-7.693, -4.442, -4.318], [-1.923, 5.552, -4.318], [-1.923, -1.11, -4.318], [-5.77, -1.11, -1.963], [-7.693, 2.221, -1.963], [-3.846, 2.221, -1.963], [-5.77, 5.552, -1.963], [-7.693, -4.442, -1.963], [-1.923, 5.552, -1.963], [-1.923, -1.11, -1.963], [-3.846, 0.0, -1.178], [-5.77, 3.331, -1.178], [-1.923, 3.331, -1.178], [-3.846, 6.662, -1.178], [-5.77, -3.331, -1.178], [-7.693, 0.0, -1.178], [-1.923, 9.993, -1.178], [-3.846, 0.0, 1.178], [-5.77, 3.331, 1.178], [-1.923, 3.331, 1.178], [-3.846, 6.662, 1.178], [-5.77, -3.331, 1.178], [-7.693, 0.0, 1.178], [-1.923, 9.993, 1.178], [-1.923, 1.11, 1.963], [-3.846, 4.442, 1.963], [-7.693, -2.221, 1.963], [-1.923, 7.773, 1.963], [-3.846, -2.221, 1.963], [-5.77, 1.11, 1.963], [-7.693, 4.442, 1.963], [-1.923, 1.11, 4.318], [-3.846, 4.442, 4.318], [-7.693, -2.221, 4.318], [-1.923, 7.773, 4.318], [-3.846, -2.221, 4.318], [-5.77, 1.11, 4.318], [-7.693, 4.442, 4.318], [-7.693, -4.442, 5.104], [-1.923, 5.552, 5.104], [-5.77, -1.11, 5.104], [-7.693, 2.221, 5.104], [-1.923, -1.11, 5.104], [-3.846, 2.221, 5.104], [-5.77, 5.552, 5.104], [-5.882, -1.061, 7.394], [-1.82, -1.134, 7.402], [-3.846, 2.301, 7.431], [-5.651, 5.508, 7.452], [-7.633, 2.269, 7.529], [-1.974, 5.495, 7.548], [-7.758, -4.528, 7.52], [-3.826, -0.006, 7.827], [-5.752, -3.332, 7.969], [-7.812, 0.055, 8.313], [-3.812, 6.738, 8.374], [-9.562, 3.251, 8.448], [-1.969, 3.244, 8.481], [-5.684, 3.34, 8.515], [-3.285, 0.07, 9.994], [-6.542, -3.607, 10.089], [-5.76, 6.004, 10.243], [-6.263, -0.874, 10.295], [-9.383, 2.642, 10.897], [-2.483, 2.765, 10.939], [-3.544, 7.503, 11.084], [-5.099, 3.519, 11.048], [-8.776, 0.147, 11.142], [-7.449, 4.286, 11.29], [-4.77, 1.08, 11.346], [-8.317, -2.269, 11.318], [-7.958, -4.856, 11.317], [-4.015, -1.607, 11.452], [-2.114, 0.159, 12.4], [-3.104, 5.144, 12.468], [-7.024, 1.815, 12.545], [-5.959, -3.177, 12.667], [-4.003, 2.474, 13.101], [-8.927, 3.975, 13.163], [-4.925, 7.28, 13.196], [-7.878, -0.913, 13.249], [-2.144, 7.921, 13.593], [-5.964, 4.584, 13.576], [-1.193, 2.953, 13.615], [-5.025, -0.378, 13.673], [-3.1, 1.274, 15.094], [-3.575, 3.755, 15.081], [-4.036, 6.236, 15.09], [-7.415, 0.463, 15.119], [-5.517, 2.106, 15.12], [-7.887, 2.917, 15.113], [-1.682, 5.422, 15.106], [-2.61, -1.199, 15.11], [-0.718, 0.431, 15.086], [-4.535, -2.902, 15.123], [-6.934, -2.08, 15.142], [-6.467, -4.578, 15.136], [-5.98, 4.591, 16.629], [-2.141, 7.929, 16.636], [-5.022, -0.402, 16.665], [-1.181, 2.923, 16.646], [-2.145, 0.15, 17.134], [-5.984, -3.187, 17.148], [-3.093, 5.14, 17.138], [-6.941, 1.822, 17.164], [-4.063, 2.373, 17.645], [-7.913, -0.957, 17.641], [-3.097, -2.625, 17.64], [-6.95, -5.963, 17.639], [-1.664, 1.525, 19.175], [-5.507, -1.805, 19.175], [-2.626, 6.528, 19.164], [-6.475, 3.192, 19.161], [-1.188, -0.962, 19.176], [-5.042, -4.281, 19.161], [-2.138, 4.026, 19.167], [-5.986, 0.702, 19.174], [-3.581, -0.131, 19.181], [-7.432, -3.467, 19.17], [-4.53, 4.867, 19.158], [-8.393, 1.534, 19.167], [-4.061, 2.358, 20.704], [-7.915, -0.972, 20.684], [-3.108, -2.63, 20.702], [-6.956, -5.971, 20.702], [-2.16, 7.912, 21.191], [-5.99, 4.582, 21.106], [-1.178, 2.902, 21.202], [-5.021, -0.408, 21.202]]}}], "notes_on_the_results": {"notes": ["in 1 of its 2 cells the two crystals have mixed, so the interface isn't abrupt: the barrier there is that of the mixed layer found, and not of the contact's own crystal and face, and the interface energy includes the heat of that reaction, as far as this thin cell and short search let it go"]}, "run_times": ["structure search with the learned potential PET-MAD, 2 runs (181 to 196 atoms): 1,164 to 1,195 s each on 16 vCPUs (AMD EPYC).", "r²SCAN relaxation in our DFT code, 2 runs (181 to 196 atoms): 180 to 358 s each on 16 vCPUs (AMD EPYC, Intel Xeon).", "r²SCAN single point in our DFT code (181 atoms): 1,791 s on 16 vCPUs (AMD EPYC).", "r²SCAN single point in our DFT code (196 atoms): 193 s on 60 vCPUs (AMD EPYC)."]}